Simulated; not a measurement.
{"formula": "Ca7Pt2Au2", "space_group": "Imm2", "property": "plasma frequency and Fermi velocity", "method": {"name": "r²SCAN", "program": "The DFT code and BoltzTraP2 26.3.1", "known_error": "In our tests on 28 metals, its plasma frequencies missed the measured ones by 13% in the median and were mostly too high, most of all in the magnets Fe and FeSn, at 1.7 and 2.6 times the measured."}, "notes": ["BoltzTraP2 interpolated the bands from 305 irreducible k-points. The sums over the Fermi surface are at 300 K, without spin–orbit coupling. The plasma frequency is Drude's, unscreened. All electrons are taken to have one mean free path λ, which isn't calculated. Correlations that make electrons heavier are left out."], "structure": {"cell": {"a": 4.185, "b": 15.203, "c": 9.377}, "sites": [["Ca", "2a", 0, 0, 0], ["Ca", "4d", 0, 0.1183, 0.4078], ["Ca", "4d", 0, 0.3143, 0.6187], ["Ca", "4d", 0, 0.3599, 0.2415], ["Pt", "4d", 0, 0.2375, 0.9193], ["Au", "2a", 0, 0, 0.6716], ["Au", "2b", 0, 0.5, 0.7353]], "relaxed_in": "r²SCAN", "starting_structure": "a calculated one from the Alexandria database"}, "values": {"plasma_frequency_eV": 3.1, "rms_fermi_velocity_1e5_m_per_s": 4.95, "resistivity_times_mean_free_path_1e-16_ohm_m2": 26.3, "lowest_plasma_frequency_eV": 3.05, "highest_plasma_frequency_eV": 3.18, "resistivity_times_mean_free_path_along_best_axis_1e-16_ohm_m2": 25.2, "resistivity_times_mean_free_path_along_worst_axis_1e-16_ohm_m2": 27.3}, "ground_state": {"method": "r²SCAN", "program": "dft", "energy_above_hull_meV_per_atom": 22, "magnetic_order": "none"}, "notes_on_the_results": {"notes": ["The plasma frequency is 3.18 eV along a, 3.08 along c and 3.05 along b, with a root mean square of 3.10. On their own k-mesh, these sums have 0.41 states per eV and atom at the Fermi level.", "The resistivity times λ is 25.2 × 10⁻¹⁶ Ω m² along c, 26.6 along a and 27.3 along b, with a harmonic mean of 26.3."]}, "run_times": {"this_property": ["r²SCAN single point with band energies, 5 runs (11 atoms, 192 k-points): from 19 s (bands at 48 k-points) to 63 s (bands at 320 k-points) on 16 vCPUs (AMD EPYC), summing to 3.5 min.", "BoltzTraP2, band interpolation and Boltzmann transport, 3 runs (11 atoms): from 4 s (5 bands, 48 irreducible k-points) to 5 s (6 bands, 144 irreducible k-points) on 4 vCPUs (AMD EPYC), summing to 13 s.", "Together these used 57 vCPU-minutes."]}}